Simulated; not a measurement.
{"formula": "AgOF2", "space_group": "C2", "property": "magnetic ordering temperature, exchange couplings and magnons", "method": {"name": "r²SCAN+rVV10 fit to collinear orders' energies, with a classical Monte Carlo", "program": "The DFT code and UppASD 6.0.2", "known_error": "Our tests had too few crystals with such spins to give its error."}, "notes": ["The couplings are from the energies of collinear orders, with the relaxed crystal held. 29 runs were made, in cells of up to 32 atoms. The k-meshes have 36 to 144 points.", "The Curie–Weiss temperature is much rougher than an ordering temperature, and can have the wrong sign where couplings compete.", "With the same couplings, quantum spins S would have mean-field and Curie–Weiss temperatures (S + 1)/S times as large as these classical ones.", "The remaining notes are on the crystal's structure and ground state.", "Without a U, the gap in r²SCAN+rVV10 of a compound with moments on an open d shell can be several times too narrow.", "r²SCAN+rVV10 can choose the wrong magnetic order, or give one to a crystal that really has none."], "caution": "Some of these results are doubtful; see the notes after them.", "values": {"neel_temperature_K": null}, "structure": {"cell": {"a": 11.912, "b": 3.811, "c": 5.795, "beta": 93.15}, "sites": [["Ag", "4c", 0.2489, 0, 0.2465], ["O", "4c", 0.0012, 0.3937, 0.3962], ["F", "4c", 0.1693, 0.5892, 0.0597], ["F", "4c", 0.1748, 0.9049, 0.5604]], "relaxed_in": "r²SCAN+rVV10", "starting_structure": "a calculated one from the Alexandria database"}, "ground_state": {"method": "r²SCAN+rVV10", "program": "dft", "energy_above_hull_meV_per_atom": 79, "magnetic_order": "antiferromagnetic"}, "notes_on_the_results": {"notes": ["Those differ slightly, which adds to the error of any difference between the runs, and can by itself fail a check.", "The fit is too poor for any of the figures below to be given as a value. Such a misfit comes from couplings of more than two spins, from orbitals that are filled differently in different orders, or from longer couplings than could be fitted.", "They are fitted to E = −Σ J e·e over pairs of unit vectors, so a positive J favours parallel spins. There are 7 couplings, out to 6.4 Å, which take in those of longer bonds. Of the couplings, 6 are too small to tell from none, and taken as none. The fit misses the energies by 89 meV per spin, where those energies span 260 meV per spin. The spins are Ag 2.0 μB, as their shares of the net moment when all are parallel. Divalent silver is like divalent copper, for which KCuF₃ came out over four times too warm, and it has hardly been tested here.", "The chief couplings in meV, each with the first atom's number of such neighbours and how their spins lie: Ag–Ag +34.7 (2 at 3.50 Å, opposed).", "All of one atom's couplings add up to: Ag −69.3 meV. In such a sum each counts as positive where it favours this order. In the model, parallel spins lie 69 meV per spin below this order, with the structure held.", "Cooled in UppASD, the model ends in a spiral or canted state, 69 meV per spin below this order. In that state the Ag–Ag pairs at 3.50 Å that are opposed in this order have a mean cosine of +1.00. The gain is under twice what the fit misses its own energies by, so it doesn't show which state is really lower.", "In a classical Monte Carlo (UppASD) it is disordered even at a twenty-fifth of the 268 K of mean field, so no ordering temperature or magnons are given. Its couplings of over a twentieth of the strongest join the spins only into chains. The Curie–Weiss temperature is +268 K for these classical spins.", "The remaining notes are on the crystal's structure and ground state.", "The crystal's relaxation began in space group P1 with 8 atoms in the primitive cell, and ended within 0.03 Å of the higher symmetry of space group C2."]}, "run_times": {"this_property": ["r²SCAN+rVV10 single point, 28 runs (spin-polarised): from 11 s (16 atoms, 72 k-points) to 3.0 min (32 atoms, 36 k-points) on 16 vCPUs (AMD EPYC), summing to 18 min.", "r²SCAN+rVV10 single point (32 atoms, 36 k-points, spin-polarised): 6.3 min on 16 vCPUs (AMD EPYC).", "UppASD, classical Heisenberg Monte Carlo temperature scan with the model's ground state (4 spins and 4 couplings per cell, supercells of some thousands of spins): 28 s on 16 vCPUs (Intel Xeon).", "Together these used 6.6 vCPU-hours."]}}